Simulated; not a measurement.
{"formula": "BaSn3S4", "space_group": "Cmcm", "property": "infrared spectrum", "method": {"name": "r²SCAN+rVV10, from the harmonic vibrations at Γ and the Born charges, with the response to a field in r²SCAN", "program": "dft", "known_error": "In our tests of r²SCAN on 200 measured infrared and Raman lines of 41 crystals, half of the frequencies were within 1.6% and nine in ten within 7%, soft ones worst, but no intensity was compared with a measurement."}, "notes": ["By symmetry, the optical modes are 7Ag + 7B1g + 4B2g + 6B3g, seen in Raman spectra alone; 6B1u + 7B2u + 5B3u, seen in infrared spectra alone; and 3Au, seen in neither.", "Only a few kinds of bond are examined in naming a mode's motion, so it may also stretch others.", "The lines are at their harmonic, transverse frequencies, and a negative one is imaginary. Stability away from Γ wasn't calculated. Intensities are areas, averaged over directions and for a mole of the formula as it's written. A relative one has the largest as 100, and is null where symmetry forbids the line. Brackets give the direction of the field that is absorbed. Only the main shares of the kinetic energy are given.", "The values leave out spin–orbit coupling."], "caution": "Some of these results are doubtful; see the notes after them.", "structure": {"cell": {"a": 9.304, "b": 8.167, "c": 11.804}, "sites": [["Ba", "4c", 0, 0.1873, 0.25], ["Sn", "4c", 0, 0.7292, 0.25], ["Sn", "8e", 0.2989, 0, 0], ["S", "8f", 0, 0.2778, 0.5061], ["S", "8g", 0.1969, 0.5101, 0.25]], "relaxed_in": "r²SCAN+rVV10", "starting_structure": "a calculated one from the Open Quantum Materials Database"}, "values": {"infrared_active_lines": 18, "strongest_line_cm-1": null}, "ground_state": {"method": "r²SCAN+rVV10", "program": "dft", "energy_above_hull_meV_per_atom": 60, "magnetic_order": "none"}, "notes_on_the_results": {"notes": ["In r²SCAN+rVV10 the least direct gap is only 0.25 eV, under our limit of 0.3 eV, below which the response to a field may not be converged. So the spectrum's numbers are only as calculated, and the instability is unsure too. None but the number of lines counts as a value.", "The mode at 107i cm⁻¹ would give the strongest line if its frequency were real.", "The Born charges, as means over directions and each element's atoms, are 2.91 for Ba, 3.00 for Sn and −2.98 for S. A line's dipole needn't follow from the mean Born charges, since their principal values run from 1.71 to 5.24 for Sn and from −5.47 to −1.67 for S.", "An imaginary frequency means that in r²SCAN+rVV10 the crystal would distort along that vibration. Moving the atoms along the vibration at 107i cm⁻¹ would lower the space group to Cmc2_1.", "The highest longitudinal wave lies at 292 cm⁻¹.", "The remaining notes are on the crystal's structure and ground state.", "Another structure of this formula, one from the Materials Project in space group Pm, lies 17 meV per atom below the crystal.", "In r²SCAN+rVV10, a gap as narrow as this crystal's is often half the real one, or less."]}, "run_times": {"this_property": ["r²SCAN+rVV10 finite-difference Γ-point phonons with their ground state (16 atoms, 96 k-points): 2.7 min on 16 vCPUs (AMD EPYC).", "r²SCAN DFPT permittivity and Born charges with their ground state (16 atoms, 96 k-points, 490-point k-mesh for the density and further k-points of its own for the field's response): 5.8 min on 16 vCPUs (AMD EPYC).", "Together these used 2.3 vCPU-hours."]}}